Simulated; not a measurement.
{"material": "monolayer WSi₂N₄ on NbS₂", "family": "contacts to monolayer semiconductors", "design": {"channel": "WSi2N4", "contact": "NbS2", "face": null}, "system": "monolayer WSi₂N₄ on NbS₂", "channel": "WSi₂N₄", "contact": "NbS₂", "contact_structure": "2H", "contact_face": "(0001)", "method": "One unstrained sheet on a slab of the contact, relaxed in r²SCAN+rVV10 by our DFT code, with 0.1 eV of Gaussian smearing, from a structure that the learned potential PET-MAD had chosen and relaxed. The free sheet's HSE06 band edges, with spin–orbit shifts from r²SCAN in VASP, are placed by the electrostatic potential at the sheet's innermost atoms. The values are the cells' weighted mean.", "check_against_measurements": {"summary": "Against published spectra of 18 monolayers on clean conductors (such as those of Bruix et al.), hole barriers were 0.20 eV off (root mean square, and 0.64 at worst), and the change from one channel to another 0.13 eV off, while three monolayer transistors' electron barriers (Xing et al. and Liu et al.) were 0.16 to 0.63 eV under the calculated ones. The change from one contact to another is much less sure: in those spectra it was 0.23 eV off, no better than predicting no change (0.20), and in devices, mostly of thicker flakes that were calculated as one sheet, it was 0.34 eV off against 0.42, a gain that rests on one laboratory's series, with only 5 of 14 large calculated changes measured at half their size or more. One more measured contact gave no result, as its relaxation didn't settle. A later comparison, with one spectrum each of MoSSe, WSSe, PtTe₂, phosphorene, arsenene and PbI₂ (such as that of Sakano et al.), was worse: their hole barriers were 0.38 eV off (0.73 for phosphorene), and a change of channel 0.41 eV, against 0.73 for predicting none. Beyond those, only the dichalcogenides of Mo and W, PtSe₂, InSe and GaSe were compared. The other properties, the metallic compounds and most of the other contacts weren't.", "properties": {"electron barrier": {"bar": "missed, with an error of 0.23 eV in a change of contact in spectra, against 0.20 for predicting no change, though it met the bar in devices and, over all the spectra, for a change of channel", "least_change_taken_as_resolved": "0.45 eV"}, "hole barrier": {"bar": "missed, with an error of 0.23 eV in a change of contact in spectra, against 0.20 for predicting no change, though it met the bar in devices and, over all the spectra, for a change of channel", "least_change_taken_as_resolved": "0.45 eV"}}, "failed": {"a barrier's change between two contacts, against spectra": "an error in a change of 0.23 eV, against a bar of 0.40 and 0.20 for predicting no change, though it beat that against devices"}}, "limits": "This is an ideal, clean and static contact to an undoped sheet, unlike a metal that is evaporated straight onto one. The free sheet's edges are moved rigidly, which leaves out the contact's screening of the gap and the mixing of their states. Barriers read from transistors can be far lower. Only pure Fe, Co and Ni have spin, and no charge density wave is looked for, though a contact's free top layer can relax into one. The sheet can shift one thin slab's work function by up to about 0.3 eV.", "definitions": "The electron barrier is the sheet's conduction edge less the Fermi level, and the hole barrier the Fermi level less its valence edge. The spacing is between the two facing planes of atoms. The work of separation parts the two without letting either relax.", "free_sheet": {"structure": "MoSi₂N₄ type (α₁)", "lattice_A": [2.892, 2.892], "ionisation_energy_eV": 5.548, "electron_affinity_eV": 2.854}, "values": {"electron_barrier_eV": 2.378, "hole_barrier_eV": 0.317, "work_function_of_slab_underside_eV": 6.281, "vacuum_level_change_on_adding_sheet_eV": -1.062, "rigid_work_of_separation_J_per_m2": 0.342, "spacing_between_outer_planes_A": 3.295}, "cells": [{"contact_thickness": "2 layers", "contact_strains": [0.0001, 0.0001], "area_A2": 28.97, "weight": 1, "values": {"electron_barrier_eV": 2.378, "hole_barrier_eV": 0.317, "work_function_of_slab_underside_eV": 6.281, "vacuum_level_change_on_adding_sheet_eV": -1.062, "rigid_work_of_separation_J_per_m2": 0.342, "spacing_between_outer_planes_A": 3.295}, "largest_force_eV_per_A": 0.022, "structure_from_learned_potential": {"cell_A": [[5.784, 0.0, 0.0], [-2.892, 5.009, 0.0], [0.0, 0.0, 33.53]], "symbols": ["W", "N", "Si", "N", "N", "Si", "N", "W", "N", "Si", "N", "N", "Si", "N", "W", "N", "Si", "N", "N", "Si", "N", "W", "N", "Si", "N", "N", "Si", "N", "S", "S", "S", "Nb", "Nb", "Nb", "S", "S", "S", "S", "S", "S", "Nb", "Nb", "Nb", "S", "S", "S"], "positions_A": [[0.414, 2.394, 23.025], [0.412, 4.064, 24.296], [0.413, 4.062, 26.021], [1.86, 3.228, 26.529], [0.413, 4.062, 21.759], [0.413, 4.059, 20.019], [1.86, 3.228, 19.536], [-1.032, 4.898, 23.024], [-1.033, 6.568, 24.296], [-1.032, 6.566, 26.021], [0.414, 5.732, 26.53], [-1.032, 6.568, 21.759], [-1.028, 6.567, 20.02], [0.417, 5.728, 19.541], [3.306, 2.394, 23.025], [3.305, 4.064, 24.296], [3.305, 4.062, 26.02], [4.752, 3.228, 26.53], [3.304, 4.064, 21.759], [3.303, 4.066, 20.02], [4.746, 3.227, 19.541], [1.859, 4.898, 23.025], [1.859, 6.568, 24.296], [1.859, 6.566, 26.021], [3.306, 5.732, 26.529], [1.859, 6.568, 21.76], [1.86, 6.567, 20.022], [3.308, 5.737, 19.54], [-0.06, -0.095, 16.264], [2.828, 1.584, 16.265], [-0.054, 3.252, 16.265], [0.907, 1.583, 14.705], [-1.986, 3.251, 14.704], [3.8, -0.088, 14.704], [-0.056, -0.09, 13.15], [2.835, 1.581, 13.15], [-0.056, 3.251, 13.15], [-0.964, 1.67, 10.114], [1.928, 3.339, 10.114], [1.928, 0.0, 10.114], [0.964, 1.67, 8.562], [-1.928, 3.339, 8.562], [3.856, 0.0, 8.562], [-0.964, 1.67, 7.0], [1.928, 3.339, 7.0], [1.928, 0.0, 7.0]]}, "structure_after_dft": {"cell_A": [[5.784, 0.0, 0.0], [-2.892, 5.009, 0.0], [0.0, 0.0, 33.53]], "symbols": ["W", "N", "Si", "N", "N", "Si", "N", "W", "N", "Si", "N", "N", "Si", "N", "W", "N", "Si", "N", "N", "Si", "N", "W", "N", "Si", "N", "N", "Si", "N", "S", "S", "S", "Nb", "Nb", "Nb", "S", "S", "S", "S", "S", "S", "Nb", "Nb", "Nb", "S", "S", "S"], "positions_A": [[0.405, 2.383, 23.007], [0.404, 4.053, 24.256], [0.404, 4.053, 25.99], [1.85, 3.219, 26.484], [0.404, 4.051, 21.759], [0.402, 4.05, 20.018], [1.849, 3.217, 19.537], [-1.042, 4.888, 23.006], [-1.041, 6.557, 24.256], [-1.041, 6.558, 25.99], [0.405, 5.723, 26.484], [-1.041, 6.558, 21.76], [-1.04, 6.557, 20.019], [0.405, 5.718, 19.543], [3.296, 2.384, 23.008], [3.296, 4.053, 24.256], [3.296, 4.054, 25.99], [4.742, 3.219, 26.484], [3.295, 4.053, 21.76], [3.294, 4.053, 20.019], [4.737, 3.216, 19.543], [1.85, 4.888, 23.007], [1.85, 6.558, 24.256], [1.85, 6.558, 25.99], [3.296, 5.723, 26.484], [1.85, 6.557, 21.762], [1.849, 6.556, 20.022], [3.297, 5.725, 19.545], [-0.032, -0.053, 16.246], [2.859, 1.626, 16.247], [-0.026, 3.294, 16.247], [0.934, 1.622, 14.688], [-1.956, 3.291, 14.686], [3.826, -0.046, 14.686], [-0.029, -0.048, 13.139], [2.861, 1.623, 13.139], [-0.028, 3.292, 13.14], [-0.964, 1.67, 10.194], [1.928, 3.339, 10.194], [1.928, 0.0, 10.194], [0.964, 1.67, 8.645], [-1.928, 3.339, 8.645], [3.856, 0.0, 8.645], [-0.964, 1.67, 7.087], [1.928, 3.339, 7.087], [1.928, 0.0, 7.087]]}}], "notes_on_the_results": {"notes": ["in the slab's own method the sheet's valence edge lies at +0.02 eV from the Fermi level, so with 0.1 eV of smearing holes enter that band and hold the Fermi level there; the hole barrier uses HSE06's edge with its spin–orbit shift, which lies at −0.33 eV from that one"]}, "run_times": ["starting structure from the learned potential PET-MAD (46 atoms): 35 s on 16 vCPUs (Intel Xeon).", "r²SCAN+rVV10 relaxation in our DFT code (46 atoms): 98 s on 16 vCPUs (AMD EPYC).", "r²SCAN+rVV10 single point in our DFT code (46 atoms): 162 s on 16 vCPUs (AMD EPYC).", "r²SCAN+rVV10 single points on the whole and its two parts in our DFT code (46 atoms): 68 s on 16 vCPUs (AMD EPYC)."]}